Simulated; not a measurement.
{"formula": "K2AgCdBr5", "space_group": "Cmc2_1", "property": "effective masses", "method": {"name": "r²SCAN+rVV10 without spin–orbit coupling or phonons, as the bare bands' conductivity masses, averaged over each edge's carriers at 300 K", "program": "The DFT code and BoltzTraP2 26.3.1", "known_error": "We have no test on bands as narrow as its holes', whose masses depend strongly on the functional, and whose real carriers often hop as small polarons, while in our tests the electrons' masses of 12 semiconductors were 8% off HSE06's."}, "notes": ["A carrier's mass is the harmonic mean over directions.", "The distance to the next band is the least at one k-point, among the states within 0.1 eV of the edge.", "The remaining notes are on the crystal's structure and ground state.", "r²SCAN+rVV10 puts Cu's and Ag's filled d levels too high, so such a compound's gap is typically 1 to 2 eV too narrow, and can close."], "caution": "The crystal's structure or ground state is in some doubt; see the notes after the results.", "structure": {"cell": {"a": 4.332, "b": 19.414, "c": 12.647}, "sites": [["K", "4a", 0, 0.109, 0], ["K", "4a", 0, 0.13, 0.3736], ["Ag", "4a", 0, 0.2292, 0.7028], ["Cd", "4a", 0, 0.4091, 0.1592], ["Br", "4a", 0, 0.033, 0.7432], ["Br", "4a", 0, 0.3114, 0.3328], ["Br", "4a", 0, 0.2925, 0.0431], ["Br", "4a", 0, 0.3648, 0.6874], ["Br", "4a", 0, 0.4808, 0.9782]], "relaxed_in": "r²SCAN+rVV10", "starting_structure": "a calculated one from the Alexandria database"}, "values": {"electron_mass_mₑ": 0.38, "electron_masses_by_direction_mₑ": {"along a": 0.34, "along c": 0.35, "along b": 0.46}, "electron_density_of_states_mass_mₑ": 0.37, "effective_density_of_conduction_states_at_300_K_per_cm3": 5.6e+18, "conduction_bottom_at": "Γ", "distance_to_the_next_conduction_band_eV": 0.94, "hole_mass_mₑ": 3.8, "hole_masses_by_direction_mₑ": {"along a": 1.8, "along c": 4.7, "along b": 41}, "hole_density_of_states_mass_mₑ": 4.8, "effective_density_of_valence_states_at_300_K_per_cm3": 2.7e+20, "valence_top_at": "Γ", "distance_to_the_next_valence_band_eV": 0.0}, "ground_state": {"method": "r²SCAN+rVV10", "program": "dft", "energy_above_hull_meV_per_atom": 26, "magnetic_order": "none"}, "notes_on_the_results": {"notes": ["The remaining notes are on the crystal's structure and ground state.", "The crystal's relaxation moved far from the starting structure."]}, "run_times": {"this_property": ["r²SCAN+rVV10 single point with band energies, 6 runs (18 atoms, 20 k-points): from 16 s (bands at 28 k-points) to 2.1 min (bands at 320 k-points) on 16 vCPUs (Intel Xeon), summing to 5.4 min.", "r²SCAN+rVV10 single point with band energies (18 atoms, 20 k-points, bands at 1 k-point): 22 s on 4 vCPUs (Intel Xeon).", "BoltzTraP2, band interpolation and Boltzmann transport (18 atoms, 7 bands, 250 irreducible k-points): 8 s on 4 vCPUs (AMD EPYC).", "Together these used 89 vCPU-minutes."]}}